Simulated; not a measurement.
{"material": "amorphous SiO₂/largely crystalline HfO₂ with an oxide layer of 50% Ce and 50% W", "family": "dipole layers between amorphous silica and largely crystalline hafnia", "design": {"dopant": "Ce", "codopant": "W", "share": 50}, "added_cations_1e14_per_cm2": {"Ce": 3.63, "W": 3.63}, "method": "Learned potentials made this structure. NEP89 quenched the two films, and PET-MAD relaxed them, and then, with every mass set to 25 u, melted the middle of the stack at 5000 K, held it at 3200 K for 4.5 ps, cooled it to 1400 K in 9 ps and then to 100 K, and relaxed it. r²SCAN at 500 eV (PAW, Γ point, dipole correction) then relaxed it for up to 12 steps, towards 0.12 eV/Å. Atoms tagged 0 stayed where the potentials put them, and those tagged 2 moved as one body. The undoped stacks' and crystalline oxides' values were calculated beforehand in the DFT code, with the same PAW files. A threshold shift is the vacuum step of a blank, which is the same stack with a layer of HfO₂, less this stack's.", "check_against_measurements": "This method missed its check: for six elements, differences between mean shifts were 0.32 V off, where 0.25 was allowed and predicting no change gives 0.44. That supports a large change's direction, and not its size. The other quantities are unchecked. No measured shift was compared for Ce. No measured shift was compared for W.", "limits": "There is no silicon channel, gate metal or fixed charge, and the layer was put at the interface by hand. The potentials have no explicit long-range electrostatics. PET-MAD's energies favour large dipoles more than r²SCAN's do, so it probably exaggerates differences between layers. The slab's free faces can set its gap. The melt's height is fixed by an assumed volume for each oxide, which the added thickness mostly repeats.", "note": "This is one small glass. Its step scatters from glass to glass by 0.6 to 1.2 V, depending on the layer, so only the mean of many is a prediction. A state's shares are as the DFT code divides it among the atoms, and another division would give other shares.", "zero_of_the_shifts": "The blank only adds HfO₂ to HfO₂, which should shift nothing, yet its vacuum step lies 0.26 ± 0.05 V from that of the stack with no layer, for an unknown cause. So the zero of these shifts is unsure by about that much, and those from the blank were mostly more negative than the measured ones.", "threshold_shift_of_all_cells_V": {"mean": -0.465, "standard_error": 0.059, "cells": 124, "mean_from_the_stack_with_no_layer": -0.196}, "r2SCAN": {"vacuum_step_hafnia_less_silica_eV": -1.344, "slab_gap_eV": 1.643, "highest_filled_state_shares": {"O": 0.94, "Si": 0.0, "Hf": 0.04, "W": 0.0, "Ce": 0.02}, "lowest_empty_state_shares": {"O": 0.04, "Si": 0.0, "Hf": 0.0, "W": 0.01, "Ce": 0.95}, "threshold_shift_V": -0.157, "largest_force_left_eV_per_angstrom": 0.114, "dopants": {"Ce": {"effective_coordination_number": 4.64, "oxygen_bond_angstrom": 2.204, "share_of_its_oxygens_on_Si": 0.3, "share_of_its_oxygens_on_Hf": 0.5}, "W": {"effective_coordination_number": 4.72, "oxygen_bond_angstrom": 1.843, "share_of_its_oxygens_on_Si": 0.05, "share_of_its_oxygens_on_Hf": 0.67}}, "Si_O_Si_bridges": 44, "oxygens_on_one_Si": 8, "O_O_bonds": 0}, "structure_from_the_learned_potentials": {"cell_angstrom": [10.5, 10.5, 30.0], "elements": "O Si O O O O Si O O O Si O O O Si O O Si O Si O Si O O O Si O Si Si O Si Si O O O O Si O O O O O Si O O O O O Si Si Si Si O O O O O O O O Si O O Si Si Si O O Si O Si O O Hf O Hf Hf Hf Hf O Hf O Hf Hf O O Hf O Hf O Hf O Hf O O Hf O O O Hf O Hf O O O O O O O O O O Hf O O O O O O O O O O O Hf Hf Hf O Hf O O Hf O O O O Hf O Hf O Hf O O O W O Ce Ce O O O W O O Ce O O O O O O O W O O Ce O O O W O O", "tags": "0101000010011010010001010111010000100011110111101101010110111110100100111122112212211212121122221111122122211221212221111222122111121211122221211111111111111111111111111111", "positions_angstrom": [[2.121, 7.28, 5.183], [6.776, 8.486, 9.863], [10.264, 1.556, 7.918], [9.922, 3.038, 19.472], [2.691, 8.242, 7.672], [8.355, 8.876, 6.737], [4.831, 10.38, 6.066], [0.05, 10.174, 5.957], [4.54, 0.316, 12.186], [6.27, 8.581, 8.305], [0.687, 0.964, 6.694], [2.743, 9.115, 11.341], [1.458, 2.643, 9.862], [10.127, 7.461, 5.554], [2.481, 7.538, 11.012], [0.096, 8.623, 7.97], [5.405, 4.219, 6.332], [5.108, 5.97, 10.096], [1.073, 3.748, 7.522], [0.381, 2.865, 8.677], [3.674, 9.359, 5.488], [6.326, 3.564, 11.713], [3.021, 3.514, 5.659], [8.346, 8.165, 10.199], [0.8, 4.905, 5.199], [2.291, 1.857, 14.867], [10.344, 3.286, 11.851], [4.532, 3.861, 14.208], [0.868, 6.426, 5.766], [6.211, 2.03, 11.194], [1.425, 3.586, 5.947], [3.498, 0.993, 8.289], [4.831, 1.484, 5.592], [4.603, 10.494, 7.659], [6.294, 9.901, 10.476], [6.742, 6.724, 6.575], [9.913, 8.779, 6.507], [4.023, 2.496, 7.891], [3.417, 0.679, 9.833], [2.197, 4.043, 12.1], [5.835, 3.64, 13.272], [5.354, 4.613, 10.939], [6.857, 8.356, 6.819], [3.662, 6.626, 10.382], [2.041, 6.764, 12.362], [9.705, 3.789, 9.421], [4.807, 4.225, 15.77], [1.055, 6.288, 7.385], [2.204, 5.338, 13.118], [9.367, 4.328, 10.94], [1.317, 7.613, 8.275], [9.124, 7.543, 11.517], [0.813, 2.128, 5.544], [10.069, 8.722, 12.099], [2.126, 0.716, 7.436], [9.611, 7.211, 15.087], [3.723, 5.249, 13.738], [6.137, 9.443, 5.823], [7.857, 4.036, 11.43], [1.337, 7.433, 9.867], [3.161, 0.196, 11.346], [1.104, 5.372, 14.329], [4.717, 9.369, 16.924], [5.452, 5.758, 6.946], [6.11, 0.468, 11.699], [3.242, 7.932, 6.154], [4.287, 6.706, 6.339], [6.095, 7.166, 10.515], [4.372, 2.923, 6.348], [5.309, 5.519, 8.552], [1.402, 2.764, 11.49], [9.619, 5.952, 11.171], [4.229, 9.777, 21.187], [0.513, 5.503, 19.382], [2.645, 3.332, 22.796], [4.395, 4.747, 23.282], [2.573, 3.496, 20.563], [9.612, 1.675, 20.886], [4.395, 9.994, 23.296], [6.149, 5.859, 23.002], [6.199, 9.153, 20.68], [9.644, 3.329, 22.8], [0.895, 4.744, 23.282], [3.2, 3.911, 17.187], [1.001, 4.639, 21.202], [2.644, 0.607, 23.0], [9.605, 8.846, 20.448], [4.394, 8.62, 24.767], [1.081, 6.956, 15.902], [7.891, 3.371, 24.755], [2.655, 9.807, 17.044], [7.239, 6.913, 16.331], [9.646, 2.078, 24.384], [2.644, 8.58, 22.812], [4.391, 3.375, 24.753], [0.896, 9.992, 23.296], [8.081, 7.357, 12.797], [7.741, 2.315, 20.952], [1.296, 1.87, 20.831], [2.543, 7.915, 20.737], [9.028, 4.419, 16.644], [7.897, 4.744, 23.286], [0.894, 6.178, 24.813], [2.782, 8.044, 15.687], [4.395, 0.936, 24.812], [6.142, 3.334, 22.798], [6.142, 8.582, 22.812], [0.499, 6.43, 17.625], [4.327, 3.899, 18.93], [0.896, 0.934, 24.814], [0.898, 3.373, 24.753], [8.014, 10.049, 21.232], [2.645, 7.325, 24.391], [4.006, 1.949, 20.68], [7.9, 6.178, 24.816], [9.645, 0.601, 23.004], [6.147, 0.607, 23.002], [4.325, 4.474, 21.248], [8.742, 2.13, 14.054], [7.088, 3.064, 18.472], [1.066, 9.712, 21.17], [9.646, 5.857, 22.998], [9.643, 8.578, 22.811], [4.395, 6.18, 24.811], [5.909, 2.83, 20.37], [7.894, 9.992, 23.298], [6.145, 2.082, 24.383], [9.141, 8.538, 18.44], [2.659, 0.433, 20.236], [5.976, 0.612, 19.572], [0.748, 9.2, 16.88], [2.646, 2.083, 24.382], [2.735, 8.997, 19.154], [2.644, 5.859, 22.997], [7.881, 7.634, 20.536], [6.409, 5.04, 20.116], [9.562, 10.22, 17.325], [7.895, 0.933, 24.817], [9.646, 7.325, 24.391], [0.895, 8.62, 24.767], [6.147, 7.328, 24.393], [1.759, 4.0, 18.692], [7.89, 8.619, 24.769], [5.181, 6.344, 18.081], [8.788, 3.354, 18.072], [5.125, 1.529, 17.175], [9.976, 3.379, 14.829], [4.67, 6.841, 15.81], [6.016, 6.969, 14.236], [7.494, 0.008, 17.073], [3.544, 2.574, 14.081], [4.766, 5.751, 19.737], [9.444, 1.903, 17.124], [2.586, 0.883, 18.325], [7.654, 6.906, 18.503], [6.3, 8.736, 18.779], [9.011, 5.204, 19.049], [7.282, 0.137, 12.756], [2.774, 5.706, 16.572], [8.189, 5.0, 14.244], [9.761, 0.26, 19.44], [2.82, 6.071, 19.808], [5.866, 0.072, 17.762], [0.559, 7.306, 20.405], [2.72, 0.443, 15.436], [9.354, 0.047, 13.37], [4.784, 7.319, 20.711], [1.887, 2.926, 16.047], [9.346, 10.071, 15.263], [7.933, 6.683, 14.542], [2.009, 1.268, 11.881], [0.862, 1.781, 14.068]]}, "structure_after_r2SCAN": {"cell_angstrom": [10.5, 10.5, 30.0], "elements": "O Si O O O O Si O O O Si O O O Si O O Si O Si O Si O O O Si O Si Si O Si Si O O O O Si O O O O O Si O O O O O Si Si Si Si O O O O O O O O Si O O Si Si Si O O Si O Si O O Hf O Hf Hf Hf Hf O Hf O Hf Hf O O Hf O Hf O Hf O Hf O O Hf O O O Hf O Hf O O O O O O O O O O Hf O O O O O O O O O O O Hf Hf Hf O Hf O O Hf O O O O Hf O Hf O Hf O O O W O Ce Ce O O O W O O Ce O O O O O O O W O O Ce O O O W O O", "tags": "0101000010011010010001010111010000100011110111101101010110111110100100111122112212211212121122221111122122211221212221111222122111121211122221211111111111111111111111111111", "positions_angstrom": [[2.121, 7.28, 5.183], [6.763, 8.378, 9.856], [10.264, 1.556, 7.918], [9.951, 2.411, 19.385], [2.691, 8.242, 7.672], [8.355, 8.876, 6.737], [4.831, 10.38, 6.066], [0.05, 10.174, 5.957], [4.536, 0.184, 12.166], [6.27, 8.581, 8.305], [0.687, 0.964, 6.694], [2.763, 8.978, 11.323], [1.466, 2.576, 9.828], [10.127, 7.461, 5.554], [2.468, 7.402, 11.014], [0.096, 8.623, 7.97], [5.405, 4.219, 6.332], [5.093, 5.873, 10.105], [1.073, 3.748, 7.522], [0.381, 2.865, 8.677], [3.674, 9.359, 5.488], [6.308, 3.396, 11.653], [3.021, 3.514, 5.659], [8.323, 7.985, 10.174], [0.8, 4.905, 5.199], [2.262, 1.483, 14.783], [10.338, 3.127, 11.84], [4.483, 3.512, 14.141], [0.868, 6.426, 5.766], [6.211, 1.873, 11.112], [1.425, 3.586, 5.947], [3.498, 0.993, 8.289], [4.831, 1.484, 5.592], [4.603, 10.494, 7.659], [6.317, 9.787, 10.477], [6.742, 6.724, 6.575], [9.913, 8.779, 6.507], [4.023, 2.496, 7.891], [3.435, 0.604, 9.819], [2.206, 3.872, 12.05], [5.787, 3.376, 13.2], [5.373, 4.494, 10.906], [6.857, 8.356, 6.819], [3.624, 6.463, 10.382], [2.058, 6.59, 12.364], [9.694, 3.732, 9.423], [4.781, 3.785, 15.707], [1.055, 6.288, 7.385], [2.223, 5.143, 13.082], [9.351, 4.191, 10.952], [1.317, 7.613, 8.275], [9.114, 7.382, 11.489], [0.813, 2.128, 5.544], [10.101, 8.542, 12.015], [2.126, 0.716, 7.436], [9.602, 6.843, 15.106], [3.713, 4.956, 13.748], [6.137, 9.443, 5.823], [7.846, 3.862, 11.409], [1.331, 7.358, 9.858], [3.169, 0.061, 11.308], [1.107, 5.093, 14.27], [4.74, 8.72, 16.812], [5.452, 5.758, 6.946], [6.107, 0.337, 11.692], [3.242, 7.932, 6.154], [4.287, 6.706, 6.339], [6.043, 7.095, 10.533], [4.372, 2.923, 6.348], [5.309, 5.519, 8.552], [1.397, 2.609, 11.447], [9.612, 5.798, 11.193], [4.296, 9.074, 21.059], [0.499, 4.822, 19.299], [2.732, 2.612, 22.675], [4.482, 4.026, 23.161], [2.635, 2.821, 20.437], [9.69, 1.046, 20.797], [4.482, 9.273, 23.174], [6.236, 5.138, 22.88], [6.277, 8.468, 20.552], [9.731, 2.608, 22.679], [0.982, 4.023, 23.161], [3.199, 3.511, 17.128], [1.074, 3.959, 21.092], [2.732, -0.114, 22.878], [9.694, 8.181, 20.334], [4.481, 7.899, 24.646], [1.06, 6.585, 15.93], [7.978, 2.651, 24.634], [2.737, 9.314, 16.89], [7.247, 6.406, 16.231], [9.733, 1.357, 24.263], [2.731, 7.86, 22.691], [4.478, 2.654, 24.632], [0.983, 9.272, 23.174], [8.11, 7.242, 12.805], [7.804, 1.622, 20.841], [1.378, 1.192, 20.708], [2.622, 7.274, 20.588], [8.93, 3.76, 16.547], [7.984, 4.024, 23.164], [0.982, 5.458, 24.692], [2.826, 7.578, 15.504], [4.483, 0.215, 24.691], [6.229, 2.614, 22.677], [6.23, 7.861, 22.691], [0.416, 5.728, 17.514], [4.349, 3.242, 18.809], [0.983, 0.214, 24.693], [0.985, 2.652, 24.632], [8.088, 9.357, 21.111], [2.732, 6.605, 24.27], [4.095, 1.268, 20.565], [7.988, 5.458, 24.694], [9.732, -0.119, 22.883], [6.234, -0.114, 22.88], [4.397, 3.78, 21.13], [8.761, 1.853, 14.053], [7.075, 2.394, 18.39], [1.174, 9.009, 21.049], [9.733, 5.136, 22.876], [9.73, 7.857, 22.689], [4.482, 5.459, 24.69], [5.97, 2.175, 20.289], [7.981, 9.271, 23.176], [6.232, 1.362, 24.261], [9.221, 7.891, 18.347], [2.748, -0.23, 20.125], [6.061, -0.074, 19.426], [0.846, 8.564, 16.838], [2.733, 1.362, 24.26], [2.804, 8.361, 18.999], [2.731, 5.138, 22.876], [7.956, 6.952, 20.404], [6.474, 4.333, 20.041], [9.621, 9.603, 17.264], [7.982, 0.212, 24.696], [9.734, 6.604, 24.27], [0.982, 7.899, 24.646], [6.234, 6.607, 24.272], [1.772, 3.387, 18.604], [7.978, 7.898, 24.648], [5.272, 5.646, 17.989], [8.77, 2.692, 17.991], [5.298, 0.824, 16.959], [10.03, 3.145, 14.664], [4.67, 6.426, 15.766], [6.038, 6.596, 14.162], [7.582, -0.804, 16.914], [3.49, 2.234, 13.974], [4.844, 5.082, 19.652], [9.409, 1.21, 17.152], [2.68, 0.303, 18.23], [7.735, 6.256, 18.366], [6.328, 8.039, 18.652], [9.002, 4.522, 18.969], [7.256, -0.013, 12.761], [2.808, 5.344, 16.597], [8.28, 4.71, 14.04], [9.872, -0.402, 19.365], [2.919, 5.412, 19.711], [5.965, -0.613, 17.636], [0.631, 6.636, 20.261], [2.666, 0.045, 15.334], [9.363, -0.207, 13.333], [4.914, 6.652, 20.597], [1.892, 2.545, 15.972], [9.564, 9.685, 15.194], [7.945, 6.359, 14.456], [1.979, 1.108, 11.806], [0.835, 1.45, 13.983]]}, "run_times": ["melt and quench of 2 cells with the learned potential PET-MAD, 64 runs (172 atoms): 3,196 to 5,453 s each on 4 vCPUs (AMD EPYC).", "r²SCAN relaxation, 128 runs (172 atoms): 432 to 8,788 s each on 16 vCPUs (AMD EPYC, Intel Xeon).", "HSE06 single point, 4 runs (172 atoms): 599 to 1,943 s each on 16 vCPUs (AMD EPYC, Intel Xeon)."]}